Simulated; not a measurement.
{"series": "Wet etching by HF, with 3 further water molecules: Ge–H, with F or GeH₃ on the centre", "what_changes": "the number of GeH₃ groups on the centre", "about": "These values are gathered from the members' own records, and the series may have further members that aren't given here. A pair of members is compared in the methods that have both. The methods disagree on it if two put it in opposite orders, each by more than any stated margin, and it's otherwise too close to tell if one is within that margin. Signs are counted likewise. A percentage is null where the mean size is within the margin. Agreement between methods doesn't show that they're right.", "quantities": [{"quantity": "the free-energy barrier at 25 °C, in kJ/mol, as the largest rise from the separate reactants, their complex or an intermediate", "methods_and_checks": ["Each cluster is a free molecule, whose name gives the bond that breaks after a dash, or as atoms 1 and 2 of its SMILES, and one step's rate isn't a film's etch rate. The functionals' values are def2-TZVPD single points by PySCF 2.15.1, in SMD water unless another continuum is named, on B3LYP-D4's structures, which a learned potential proposed, and with B3LYP-D4's vibrations. Any CCSD(T) is Psi4 1.11's DLPNO, with MP2's correction to the basis limit and ωB97M-V's solvation. The separate reactants are the cluster alone, and the etchant with its waters, each at 1 mol/L but for water, which is pure. Every method's barrier is along the path whose top is the lowest found by ωB97M-V, though it may start from a minimum beside that path, and every method's highest free energy is on that same path, which needn't be the lowest by the other methods. These calculations missed their check against measurements. ωB97M-V's barriers are 13 kJ/mol (17%) off on average for molecules in water, and order 49 of 53 clearly different pairs rightly, but its differences are about as far off as the measured ones are large. Against films' etch rates it's 27 kJ/mol (30%) off for Si, Ge and their compounds, and 44 (54%) too low for metals' oxides. It orders only 24 of 35 clear pairs of films rightly, and wrongly makes nitride faster than silica in dilute HF, and Ge slower than Si in H₂O₂."], "members": [{"member": "GeF₃–H", "note": "Associative.", "ωB97M-V": 84.1, "PBE0-D3(BJ)": 86.0, "r²SCAN-D4": 68.5, "LC-ωPBE-D3(BJ)": 88.4, "CCSD(T)": 109.1, "ωB97M-V in C-PCM": 83.2}, {"member": "Ge(GeH₃)F₂–H", "note": "Associative.", "ωB97M-V": 116.8, "PBE0-D3(BJ)": 109.8, "r²SCAN-D4": 90.8, "LC-ωPBE-D3(BJ)": 124.4, "ωB97M-V in C-PCM": 118.8}, {"member": "Ge(GeH₃)₂F–H", "note": "Associative.", "ωB97M-V": 122.3, "PBE0-D3(BJ)": 114.3, "r²SCAN-D4": 100.7, "LC-ωPBE-D3(BJ)": 126.6, "ωB97M-V in C-PCM": 130.5}, {"member": "Ge(GeH₃)₃–H", "note": "Direct.", "ωB97M-V": 148.5, "PBE0-D3(BJ)": 144.3, "r²SCAN-D4": 134.0, "LC-ωPBE-D3(BJ)": 150.2, "ωB97M-V in C-PCM": 172.9}], "agreement": {"margin": 4.0, "all methods": {"on_each_member's_sign": {"agree": 4, "disagree": 0}, "on_each_pair's_order": {"agree": 5, "disagree": 0, "too_close_to_tell": 1}}, "PBE0-D3(BJ) against ωB97M-V": {"on_each_member's_sign": {"agree": 4, "disagree": 0}, "on_each_pair's_order": {"agree": 6, "disagree": 0}, "mean_difference": -4.32, "mean_absolute_difference_as_percent_of_the_mean_size": 4.5, "mean_absolute_difference_in_changes_between_members_as_percent_of_their_mean_size": 16.4}, "r²SCAN-D4 against ωB97M-V": {"on_each_member's_sign": {"agree": 4, "disagree": 0}, "on_each_pair's_order": {"agree": 6, "disagree": 0}, "mean_difference": -19.4, "mean_absolute_difference_as_percent_of_the_mean_size": 16.5, "mean_absolute_difference_in_changes_between_members_as_percent_of_their_mean_size": 20.4}, "LC-ωPBE-D3(BJ) against ωB97M-V": {"on_each_member's_sign": {"agree": 4, "disagree": 0}, "on_each_pair's_order": {"agree": 5, "disagree": 0, "too_close_to_tell": 1}, "mean_difference": 4.48, "mean_absolute_difference_as_percent_of_the_mean_size": 3.8, "mean_absolute_difference_in_changes_between_members_as_percent_of_their_mean_size": 8.9}, "ωB97M-V in C-PCM against ωB97M-V": {"on_each_member's_sign": {"agree": 4, "disagree": 0}, "on_each_pair's_order": {"agree": 6, "disagree": 0}, "mean_difference": 8.43, "mean_absolute_difference_as_percent_of_the_mean_size": 7.5, "mean_absolute_difference_in_changes_between_members_as_percent_of_their_mean_size": 41.3}}}, {"quantity": "the path's highest free energy above the separate reactants at 25 °C, in kJ/mol", "methods_and_checks": ["Each cluster is a free molecule, whose name gives the bond that breaks after a dash, or as atoms 1 and 2 of its SMILES, and one step's rate isn't a film's etch rate. The functionals' values are def2-TZVPD single points by PySCF 2.15.1, in SMD water unless another continuum is named, on B3LYP-D4's structures, which a learned potential proposed, and with B3LYP-D4's vibrations. Any CCSD(T) is Psi4 1.11's DLPNO, with MP2's correction to the basis limit and ωB97M-V's solvation. The separate reactants are the cluster alone, and the etchant with its waters, each at 1 mol/L but for water, which is pure. Every method's barrier is along the path whose top is the lowest found by ωB97M-V, though it may start from a minimum beside that path, and every method's highest free energy is on that same path, which needn't be the lowest by the other methods. These calculations missed their check against measurements. ωB97M-V's barriers are 13 kJ/mol (17%) off on average for molecules in water, and order 49 of 53 clearly different pairs rightly, but its differences are about as far off as the measured ones are large. Against films' etch rates it's 27 kJ/mol (30%) off for Si, Ge and their compounds, and 44 (54%) too low for metals' oxides. It orders only 24 of 35 clear pairs of films rightly, and wrongly makes nitride faster than silica in dilute HF, and Ge slower than Si in H₂O₂."], "members": [{"member": "GeF₃–H", "ωB97M-V": 84.1, "PBE0-D3(BJ)": 86.0, "r²SCAN-D4": 60.1, "LC-ωPBE-D3(BJ)": 88.4, "CCSD(T)": 109.1, "ωB97M-V in C-PCM": 83.2}, {"member": "Ge(GeH₃)F₂–H", "ωB97M-V": 116.8, "PBE0-D3(BJ)": 109.8, "r²SCAN-D4": 90.8, "LC-ωPBE-D3(BJ)": 124.4, "ωB97M-V in C-PCM": 118.8}, {"member": "Ge(GeH₃)₂F–H", "ωB97M-V": 122.3, "PBE0-D3(BJ)": 114.3, "r²SCAN-D4": 100.7, "LC-ωPBE-D3(BJ)": 126.6, "ωB97M-V in C-PCM": 130.5}, {"member": "Ge(GeH₃)₃–H", "ωB97M-V": 148.5, "PBE0-D3(BJ)": 144.3, "r²SCAN-D4": 134.0, "LC-ωPBE-D3(BJ)": 150.2, "ωB97M-V in C-PCM": 172.9}], "agreement": {"margin": 4.0, "all methods": {"on_each_member's_sign": {"agree": 4, "disagree": 0}, "on_each_pair's_order": {"agree": 5, "disagree": 0, "too_close_to_tell": 1}}, "PBE0-D3(BJ) against ωB97M-V": {"on_each_member's_sign": {"agree": 4, "disagree": 0}, "on_each_pair's_order": {"agree": 6, "disagree": 0}, "mean_difference": -4.32, "mean_absolute_difference_as_percent_of_the_mean_size": 4.5, "mean_absolute_difference_in_changes_between_members_as_percent_of_their_mean_size": 16.4}, "r²SCAN-D4 against ωB97M-V": {"on_each_member's_sign": {"agree": 4, "disagree": 0}, "on_each_pair's_order": {"agree": 6, "disagree": 0}, "mean_difference": -21.5, "mean_absolute_difference_as_percent_of_the_mean_size": 18.3, "mean_absolute_difference_in_changes_between_members_as_percent_of_their_mean_size": 18.6}, "LC-ωPBE-D3(BJ) against ωB97M-V": {"on_each_member's_sign": {"agree": 4, "disagree": 0}, "on_each_pair's_order": {"agree": 5, "disagree": 0, "too_close_to_tell": 1}, "mean_difference": 4.48, "mean_absolute_difference_as_percent_of_the_mean_size": 3.8, "mean_absolute_difference_in_changes_between_members_as_percent_of_their_mean_size": 8.9}, "ωB97M-V in C-PCM against ωB97M-V": {"on_each_member's_sign": {"agree": 4, "disagree": 0}, "on_each_pair's_order": {"agree": 6, "disagree": 0}, "mean_difference": 8.43, "mean_absolute_difference_as_percent_of_the_mean_size": 7.5, "mean_absolute_difference_in_changes_between_members_as_percent_of_their_mean_size": 41.3}}}, {"quantity": "the free energy of the whole reaction with the neutral reagent, between separate molecules with no explicit water at 25 °C, in kJ/mol", "methods_and_checks": ["Each cluster is a free molecule, whose name gives the bond that breaks after a dash, or as atoms 1 and 2 of its SMILES, and one step's rate isn't a film's etch rate. The functionals' values are def2-TZVPD single points by PySCF 2.15.1, in SMD water unless another continuum is named, on B3LYP-D4's structures, which a learned potential proposed, and with B3LYP-D4's vibrations. Any CCSD(T) is Psi4 1.11's DLPNO, with MP2's correction to the basis limit and ωB97M-V's solvation. The separate reactants are the cluster alone, and the etchant with its waters, each at 1 mol/L but for water, which is pure.", "Against eight measured equilibria, ωB97M-V's net reactions are 28 kJ/mol (109%) too favourable for the four in which HF replaces a borate's OH, and 6 (47%) off on average for the rest.", "Against the NBS tables (Wagman et al., J. Phys. Chem. Ref. Data 11, Suppl. 2, 1982), ωB97M-V in SMD hydrates a lone HF 14 kJ/mol (43%) too weakly, and a water 4 kJ/mol (16%) too strongly, which by itself makes the side with HF too high."], "members": [{"member": "GeF₃–H", "ωB97M-V": 13.6, "PBE0-D3(BJ)": 17.9, "r²SCAN-D4": 1.3, "LC-ωPBE-D3(BJ)": 16.3, "CCSD(T)": 15.8, "ωB97M-V in C-PCM": 5.4}, {"member": "Ge(GeH₃)F₂–H", "ωB97M-V": -48.3, "PBE0-D3(BJ)": -40.0, "r²SCAN-D4": -55.5, "LC-ωPBE-D3(BJ)": -41.8, "CCSD(T)": -41.8, "ωB97M-V in C-PCM": -47.1}, {"member": "Ge(GeH₃)₂F–H", "ωB97M-V": -46.9, "PBE0-D3(BJ)": -38.7, "r²SCAN-D4": -53.8, "LC-ωPBE-D3(BJ)": -40.5, "CCSD(T)": -39.3, "ωB97M-V in C-PCM": -44.7}, {"member": "Ge(GeH₃)₃–H", "ωB97M-V": -24.2, "PBE0-D3(BJ)": -15.7, "r²SCAN-D4": -29.7, "LC-ωPBE-D3(BJ)": -18.0, "CCSD(T)": -15.6, "ωB97M-V in C-PCM": -21.1}], "agreement": {"margin": 4.0, "all methods": {"on_each_member's_sign": {"agree": 3, "disagree": 0, "too_close_to_tell": 1}, "on_each_pair's_order": {"agree": 5, "disagree": 0, "too_close_to_tell": 1}}, "PBE0-D3(BJ) against ωB97M-V": {"on_each_member's_sign": {"agree": 4, "disagree": 0}, "on_each_pair's_order": {"agree": 5, "disagree": 0, "too_close_to_tell": 1}, "mean_difference": 7.32, "mean_absolute_difference_as_percent_of_the_mean_size": 22.0, "mean_absolute_difference_in_changes_between_members_as_percent_of_their_mean_size": 6.1}, "r²SCAN-D4 against ωB97M-V": {"on_each_member's_sign": {"agree": 3, "disagree": 0, "too_close_to_tell": 1}, "on_each_pair's_order": {"agree": 5, "disagree": 0, "too_close_to_tell": 1}, "mean_difference": -7.97, "mean_absolute_difference_as_percent_of_the_mean_size": 24.0, "mean_absolute_difference_in_changes_between_members_as_percent_of_their_mean_size": 9.9}, "LC-ωPBE-D3(BJ) against ωB97M-V": {"on_each_member's_sign": {"agree": 4, "disagree": 0}, "on_each_pair's_order": {"agree": 5, "disagree": 0, "too_close_to_tell": 1}, "mean_difference": 5.45, "mean_absolute_difference_as_percent_of_the_mean_size": 16.4, "mean_absolute_difference_in_changes_between_members_as_percent_of_their_mean_size": 5.6}, "CCSD(T) against ωB97M-V": {"on_each_member's_sign": {"agree": 4, "disagree": 0}, "on_each_pair's_order": {"agree": 5, "disagree": 0, "too_close_to_tell": 1}, "mean_difference": 6.23, "mean_absolute_difference_as_percent_of_the_mean_size": 18.7, "mean_absolute_difference_in_changes_between_members_as_percent_of_their_mean_size": 9.7}, "ωB97M-V in C-PCM against ωB97M-V": {"on_each_member's_sign": {"agree": 4, "disagree": 0}, "on_each_pair's_order": {"agree": 5, "disagree": 0, "too_close_to_tell": 1}, "mean_difference": -0.425, "mean_absolute_difference_as_percent_of_the_mean_size": 11.1, "mean_absolute_difference_in_changes_between_members_as_percent_of_their_mean_size": 16.7}}}]}